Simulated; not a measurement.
{"formula": "YCo3GeB", "space_group": "P6/mmm", "property": "altermagnetism and spin splitting", "method": {"name": "r²SCAN", "program": "dft", "known_error": "Its classing of a given order agreed with a second analysis for all 137 antiferromagnets in our tests, so it is as sure as the calculated order and structure."}, "notes": ["The remaining notes are on the crystal's structure and ground state.", "r²SCAN puts the magnetic metals Cr, Fe and Co too low in energy beside many of their compounds, so one that has been made can seem unstable, most of all where that element is among its competing phases."], "caution": "The crystal's structure or ground state is in some doubt; see the notes after the results.", "values": {"is_altermagnet": false, "largest_spin_moment_within_a_sphere_μB": 0.25}, "structure": {"cell": {"a": 5.151, "c": 6.495}, "sites": [["Y", "1a", 0, 0, 0], ["Y", "1b", 0, 0, 0.5], ["Co", "6i", 0.5, 0, 0.2906], ["Ge", "2c", "1/3", "2/3", 0], ["B", "2d", "1/3", "2/3", 0.5]], "relaxed_in": "r²SCAN", "starting_structure": "a calculated one, made by putting other elements into a structure from the Materials Project or the Crystallography Open Database and relaxing it with the learned potential PET-OMat"}, "ground_state": {"method": "r²SCAN", "program": "dft", "energy_above_hull_meV_per_atom": 26, "magnetic_order": "antiferromagnetic", "kind_of_order_is_decided_in_this_method": false}, "notes_on_the_results": {"notes": ["In the calculated order, spins are parallel out to 3.75 Å, and opposed in all of the Co–Co pairs at 3.77 Å and in none at 4.46 Å. The real crystal's pattern can be another.", "It isn't an altermagnet, since a translation takes one spin's atoms to the other's, which makes the two spins' bands the same at every k-point. None of the orders that were searched is one.", "The remaining notes are on the crystal's structure and ground state.", "The magnetic order is undecided, since the lowest states are too close to rank with confidence. DFT often gives a metal weak moments that the real one lacks, so this one's may not be real."]}}